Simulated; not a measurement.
{"material": "amorphous B₅₇N₃₁H₁₂ at 2.640 g/cm³", "family": "covalent amorphous films", "design": {"base": "B", "second": "H", "second_percent": 12, "third": "N", "third_percent": 31, "fourth": null, "fourth_percent": 0, "packing": 88}, "nominal_atomic_percent": {"B": 57.0, "H": 12.0, "N": 31.0}, "method": "Learned potentials (NEPs) cooled 6 melts of about 108 atoms (starting temperature 3800 to 4000 K) at 8.8 to 34 K/ps, at the design's density. Of several coolings of each, the amorphous one of lowest energy was annealed by the learned potential PET-MAD. The amorphous ones were 4 from NEP89. r²SCAN+rVV10 then relaxed each glass's atoms at 0 K. Springs hindered gas molecules from forming while it was hot, and where there is Si they also hinder any O from bonding to C or H. The density is an input. So fast a quench leaves far more dangling bonds than a real film has, and the composition may really crystallise or unmix. VASP then calculated the cells in r²SCAN+rVV10 at one k-point, without spin. A cell counts as relaxed if no force is over 0.15 eV/Å. A learned potential proposes how the ions follow a strain or a field, and directions in which it slides are pinned. That can leave one cell's modulus a fifth too high. The moduli are Voigt's averages, an upper bound. Neighbours are counted within 0.4 Å of the sum of their covalent radii but not across four-membered rings, and their means are over the atoms other than hydrogen. The mean bond length averages each kind of bond's median, and leaves out bonds to hydrogen. The formation energy is from the elements' crystals and molecules, whose runs had their own cutoff and k-meshes, with no correction. The electrons' responses are plain r²SCAN's. ε∞ and the Born charges are from our DFT code, by perturbation theory on a 6×6×6 mesh, and the ions' part of κ from its r²SCAN+rVV10 forces at one k-point, all with the cells as VASP had relaxed them. VASP's spectrum, of independent electrons on a 2×2×2 mesh, serves only to test each cell's gap and ε∞. No index is given.", "check_against_measurements": {"summary": "Against measurements on deposited films, at their measured densities, this method's mean error, and its root-mean-square error in a change, were: Young's modulus 15% high and 31% (9 cases, and 4 with no value); index 31% high and 76% (10 cases, and 7 with no value); dielectric constant κ 4% low and 23% (13 cases, and 1 with no value). Over amorphous materials of all sorts, they were 1% high and 2% for 50 bond lengths, and 1% high and 13% for 53 coordination numbers. The index did no better than predicting no change. No formation energy or thermal conductivity was compared. Those cases had ε∞, the Born charges and the forces from VASP, so κ with our DFT code's hasn't been compared with measurements.", "properties": {"Young's modulus": {"bar": "missed, with an error in a change of 31%, against a bar of 22% and 143% for predicting no change", "least_change_taken_as_resolved": "37%"}, "dielectric constant κ": {"bar": "missed, with an error in a change of 23%, against a bar of 15% and 40% for predicting no change", "least_change_taken_as_resolved": "27%"}, "mean bond length": {"bar": "missed, with an error in a change of 2.7% among films, against a bar of 2% and 22% for predicting no change", "least_change_taken_as_resolved": "4%"}, "mean coordination number": {"bar": "missed, with an error in a change of 13% (15% among films), against a bar of 10% and 69% for predicting no change", "least_change_taken_as_resolved": "17%"}}, "failed": {"refractive index": "an error in a change of 76%, against a bar of 3.5% and 18% for predicting no change"}}, "density_g_per_cm3": {"mean": 2.64, "standard_error": 0.0, "cells": 4}, "youngs_modulus_gpa": {"mean": 394.627, "standard_error": 4.468, "cells": 3}, "mean_coordination": {"mean": 4.128, "standard_error": 0.034, "cells": 4}, "mean_bond_length_angstrom": {"mean": 1.609, "standard_error": 0.006, "cells": 4}, "formation_energy_ev_per_atom": {"mean": -0.481, "standard_error": 0.029, "cells": 4}, "pressure_gpa": {"mean": 9.005, "standard_error": 1.173, "cells": 4}, "reuss_lower_bound_on_youngs_modulus_gpa": 368.256, "neighbours": {"B": {"B": {"number": 2.411, "median_distance_angstrom": 1.749}, "H": {"number": 0.165, "median_distance_angstrom": 1.206}, "N": {"number": 1.851, "median_distance_angstrom": 1.518}}, "H": {"B": {"number": 0.788, "median_distance_angstrom": 1.206}, "N": {"number": 0.385, "median_distance_angstrom": 1.022}}, "N": {"B": {"number": 3.425, "median_distance_angstrom": 1.518}, "H": {"number": 0.149, "median_distance_angstrom": 1.022}}}, "notes_on_the_results": {"remarks": ["2 of the 6 melts ended with crystallites or stacked layers, and are left out.", "Cell 1 gave no response to a field. Its gap in r²SCAN is under 0.25 eV on the spectrum's mesh. Defect levels often inflate such a cell's ε∞, so it has no ε∞ or κ.", "Cell 2 gave no ions' response. The learned potential, which proposes the ions' moves, kept sliding into other minima.", "Cell 4 gave no elastic constants. The learned potential, which proposes the ions' moves, kept sliding into other minima.", "HSE06's highest filled and lowest empty levels at Γ, which may be a defect's, lie 0.52, 1.41, 1.40 eV apart in the cells. It puts the six levels on each side of the gap 0.67 eV further apart, on average, than r²SCAN does."]}, "run_times": ["melt and quenches on learned NEPs in LAMMPS, and an anneal on PET-MAD-S 1.6, 6 runs (106 to 110 atoms): 7,137 to 7,267 s each on 4 vCPUs (AMD EPYC).", "r²SCAN response to a field in our DFT code, 3 runs (106 to 110 atoms): 40 to 43 s each on one H100.", "r²SCAN+rVV10 force constants in our DFT code, with no result: 453 s on 8 vCPUs (Intel Xeon).", "r²SCAN+rVV10 force constants in our DFT code, along moves proposed by the learned potential PET-MAD-S 1.6, 2 runs (110 atoms): 328 to 683 s each on 8 vCPUs (AMD EPYC, Intel Xeon)."]}